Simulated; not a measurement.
{"formula": "Sr2SnGeTe4", "space_group": "P2/m", "property": "effective masses", "method": {"name": "r²SCAN+rVV10 without spin–orbit coupling or phonons, as the bare bands' conductivity masses, averaged over each edge's carriers at 300 K", "program": "The DFT code and BoltzTraP2 26.3.1", "known_error": "In our tests against HSE06 with spin–orbit coupling, r²SCAN's mean masses were 8% off for the electrons of 12 semiconductors and 13% off for the holes of nine, which were mostly too light."}, "notes": ["A carrier's mass is the harmonic mean over directions.", "The distance to the next band is the least at one k-point, among the states within 0.1 eV of the edge.", "Spin–orbit coupling on its heavy atoms can change the masses markedly.", "Coordinates of k are in the reciprocal axes of the conventional cell.", "The remaining notes are on the crystal's structure and ground state.", "The gap in r²SCAN+rVV10 is typically 20 to 30% too narrow, by our tests.", "With spin–orbit coupling a gap in r²SCAN+rVV10 is usually too narrow, so it needn't be nearer the real one than the gap without."], "values": {"electron_mass_mₑ": 0.29, "electron_masses_by_direction_mₑ": {"along b": 0.19, "along a": 0.23, "normal to the ab plane": 1.4}, "electron_density_of_states_mass_mₑ": 0.35, "effective_density_of_conduction_states_at_300_K_per_cm3": 5.2e+18, "conduction_bottom_at": "zone-boundary point k = (0, 0, 0.5)", "distance_to_the_next_conduction_band_eV": 0.27, "hole_mass_mₑ": 0.97, "hole_masses_by_direction_mₑ": {"at 2° from [101]": 0.75, "along b": 0.83, "at 2° from [10−1]": 1.8}, "hole_density_of_states_mass_mₑ": 1.0, "effective_density_of_valence_states_at_300_K_per_cm3": 2.5e+19, "valence_top_at": "zone-boundary point k = (0, 0, 0.5)", "distance_to_the_next_valence_band_eV": 0.63}, "structure": {"cell": {"a": 7.858, "b": 4.532, "c": 7.94, "beta": 109.21}, "sites": [["Sr", "1a", 0, 0, 0], ["Sr", "1e", 0.5, 0.5, 0], ["Sn", "1f", 0, 0.5, 0.5], ["Ge", "1g", 0.5, 0, 0.5], ["Te", "2m", 0.2525, 0, 0.7331], ["Te", "2n", 0.2655, 0.5, 0.2727]], "relaxed_in": "r²SCAN+rVV10", "starting_structure": "a calculated one from the Alexandria database"}, "ground_state": {"method": "r²SCAN+rVV10", "program": "dft", "energy_above_hull_meV_per_atom": 102, "magnetic_order": "none"}, "run_times": {"this_property": ["r²SCAN+rVV10 single point with band energies, 5 runs (8 atoms, 32 k-points): from 6 s (bands at 72 k-points) to 14 s (bands at 320 k-points) on 16 vCPUs (AMD EPYC), summing to 52 s.", "r²SCAN+rVV10 single point with band energies (8 atoms, 32 k-points, bands at 44 k-points): 18 s on 4 vCPUs (AMD EPYC).", "BoltzTraP2, band interpolation and Boltzmann transport (8 atoms, 4 bands, 628 irreducible k-points): 42 s on 4 vCPUs (AMD EPYC).", "Together these used 18 vCPU-minutes."]}}